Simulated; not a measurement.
{"formula": "Cs3SrCd2Br9", "space_group": "P-3m1", "property": "Bader charges", "method": {"name": "r²SCAN+rVV10, with Bader's analysis of the density", "program": "our DFT code", "known_error": "In our tests on over 100 crystals, our DFT code's and VASP's mean charges of an element differed by 0.01 e in the median, and by about 0.3 e at most, in perchlorates, where our DFT code's match a calculation with all the electrons."}, "notes": ["Sites are numbered by element in the order of the structure's list, and are given only where an element's atoms differ by 0.05 e or more.", "A Bader charge is not an oxidation state: in a salt it's usually smaller, and in an alloy it also counts how the atoms share the space.", "Our own script averages the atoms' charges, and gives any maximum of the density on a bond between two like atoms of a non-metal or metalloid to those atoms.", "The remaining notes are on the crystal's structure and ground state.", "The gap of a halide in r²SCAN+rVV10 is typically 25 to 35% too narrow, by our tests."], "values": {"mean_charges_e": {"Cs": 0.87, "Sr": 1.56, "Cd": 1.11, "Br": -0.71}, "charges_of_unlike_sites_e": {"Br1": -0.67, "Br2": -0.73}, "mean_basin_volumes_Å3": {"Cs": 41.1, "Sr": 18.3, "Cd": 16.5, "Br": 39.8}}, "structure": {"cell": {"a": 7.942, "c": 9.773}, "sites": [["Cs", "1a", 0, 0, 0], ["Cs", "2d", "1/3", "2/3", 0.3261], ["Sr", "1b", 0, 0, 0.5], ["Cd", "2d", "1/3", "2/3", 0.8423], ["Br", "3e", 0.5, 0, 0], ["Br", "6i", 0.1728, 0.8272, 0.6776]], "relaxed_in": "r²SCAN+rVV10", "starting_structure": "a calculated one from the Alexandria database"}, "ground_state": {"method": "r²SCAN+rVV10", "program": "our DFT code", "energy_above_hull_meV_per_atom": 26, "magnetic_order": "none"}, "run_times": {"this_property": ["Our DFT code, r²SCAN+rVV10 single point with Bader charges (15 atoms, 100 k-points): 12 s on 16 vCPUs (Intel Xeon)."]}}